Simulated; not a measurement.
{"formula": "CuCl2", "space_group": "C2/m", "property": "band gap", "method": {"name": "HSE06, without phonons or spin–orbit coupling", "program": "dft", "known_error": "In our tests on 44 magnetic insulators of 3d metals, HSE06 missed the measured gap, mostly an edge of absorption, by 0.7 eV on average, and was usually too wide."}, "notes": ["Whether the gap is direct is judged in the zone of the magnetic cell, which is 4 times as large as the crystal's primitive cell and folds its bands.", "Excitations within a partly filled d shell can absorb light far below this gap.", "The remaining notes are on the crystal's structure and ground state.", "r²SCAN+rVV10 can choose the wrong magnetic order, or give one to a crystal that really has none."], "caution": "The crystal's structure or ground state is in some doubt; see the notes after the results.", "structure": {"cell": {"a": 6.756, "b": 3.289, "c": 6.544, "beta": 118.97}, "sites": [["Cu", "2a", 0, 0, 0], ["Cl", "4i", 0.2715, 0, 0.7626]], "relaxed_in": "r²SCAN+rVV10", "starting_structure": "a measured one from the Crystallography Open Database"}, "values": {"band_gap_eV": 2.88, "gap_type": "indirect, but nearly direct", "least_direct_gap_eV": 2.9, "sizes_of_the_largest_moments_within_atomic_spheres_μB": {"Cu": 0.65, "Cl": 0.14}}, "measured": ["Measured: ordered moment 0.5 μB (monoclinic layered, for Cu, 2 K, neutron powder diffraction).", "Measured: ordered moment 0.5 μB (for Cu, at 2 K, by neutron diffraction, on a powder)."], "ground_state": {"method": "r²SCAN+rVV10", "program": "dft", "energy_above_hull_meV_per_atom": 0, "band_gap_eV": 1.14, "magnetic_order": "antiferromagnetic"}, "notes_on_the_results": {"notes": ["The remaining notes are on the crystal's structure and ground state.", "Learned potentials relaxed some other structures of this formula and put them higher, and DFT didn't calculate them, so one may still be lower.", "A non-collinear magnetic order, of which none was calculated, is likely to be lower."]}, "run_times": {"this_property": ["HSE06 single point with band energies (12 atoms, 30 k-points, bands at 10 k-points, spin-polarised): 43 s on 16 vCPUs (AMD EPYC)."]}}